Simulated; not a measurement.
{"formula": "NaPuBr6", "space_group": "R-3", "property": "altermagnetism and spin splitting", "method": {"name": "r²SCAN+U (U = 1 eV on Pu)", "program": "dft", "known_error": "Its classing of a given order agreed with a second analysis for all 137 antiferromagnets in our tests, so it is as sure as the calculated order and structure."}, "notes": ["These values belong to the calculated collinear order, which may well not be the real one, and another order would have others.", "The values leave out spin–orbit coupling.", "The remaining notes are on the crystal's structure and ground state.", "The moments on plutonium are the spins alone, without the orbital moment, which opposes the spin and is usually as large or larger. The real moments on plutonium, and their order, may be quite different, or they may vanish.", "r²SCAN+U can choose the wrong magnetic order, or give one to a crystal that really has none."], "structure": {"cell": {"a": 6.97, "c": 19.338}, "sites": [["Na", "3a", 0, 0, 0], ["Pu", "3b", 0, 0, 0.5], ["Br", "18f", 0.0197, 0.3254, 0.4196]], "relaxed_in": "r²SCAN+U (U = 1 eV on Pu)", "starting_structure": "a calculated one from the Alexandria database"}, "values": {"is_altermagnet": false, "largest_spin_moment_within_a_sphere_μB": 3.74}, "ground_state": {"method": "r²SCAN+U", "program": "dft", "energy_above_hull_meV_per_atom": 103, "magnetic_order": "antiferromagnetic"}, "notes_on_the_results": {"notes": ["In the calculated order, spins are opposed in 2/3 of the Pu–Pu pairs at 6.97 Å and in 2/3 at 7.60 Å. The real crystal's pattern can be another.", "It isn't an altermagnet, since a translation takes one spin's atoms to the other's, which makes the two spins' bands the same at every k-point. None of the orders that were searched is one."]}}